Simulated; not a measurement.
{"guest": "C", "face": "Pd(100)", "about": "C on the face and between the atoms under it. That bears on whether it gathers at the face of a growing film of Pd, or is buried in it.", "coverage": "1 C atom in the cell, or 1.6 on each nm²", "method": "Plane-wave PAW DFT in VASP 6.6.1, with its usual datasets at 450 eV. rev-vdW-DF2 made the structures, from the proposals of the learned potential PET-MAD. RPBE, BEEF-vdW and r²SCAN+rVV10 are single points on those, with all lengths scaled to each one's own lattice. The face is an ideal one, in a small cell with no other defect, and energies are electronic unless they say otherwise. The slab is Pd48, 9.7 Å thick with its lowest 16 atoms held, in a cell of 0.61 nm² by 23.3 Å. Its k-mesh is 3×3 for structures and 5×5 for energies, which are extrapolated from a Gaussian smearing of 0.2 eV, and have a dipole correction. The slab's runs have no spin, and each state was tested for a magnet from one start in rev-vdW-DF2. Against rev-vdW-DF2's, lengths are +1.8% in RPBE, +1.8% in BEEF-vdW, -0.3% in r²SCAN+rVV10. A depth is measured from the surface that a ball of radius 4 Å traces as it rolls over the film's nuclei. An atom is on the face where that is negative, shallow down to 2.15 Å, and deep from there to 4.3 Å.", "search": "PET-MAD relaxed 56 starts of the atom, on the face and under it, and found 6 minima that leave the other atoms on their sites. DFT relaxed the lowest few of each zone. A zone's state is the lowest that ended there. Any structure in which whole planes of the film had slid was set aside, even if lower, since these values are for the unfaulted film. PET-MAD then tried 9 bands between near minima, and 48 pushes of the atom. A top is the highest saddle that DFT converged on the lowest route that was found between two states, and was followed down on both sides. A route may begin at any site on the face whose depth is less than −0.8 Å, since moves along the face are taken to be easier. A lower state or route may exist, and a hop this near the face needn't have the bulk's barrier.", "known_errors": ["Our check against measurements, mostly quoted ones, had only lone atoms in pure metals, with no halogen and only two on a lattice site. It added the interstitials' zero-point energies. For the deepest H's energy against the enthalpy of solution in the bulk, in 14 cases (H), rev-vdW-DF2 was off by a mean 0.11 eV (24% of their mean size), and by 21% in the changes between them, which met our mark. The first figure is 42% in RPBE, 52% in BEEF-vdW and 23% in r²SCAN+rVV10. For the face's state against the deepest, beside the enthalpy of segregation, in 15 cases (C, S, Si and H), rev-vdW-DF2 was off by a mean 0.29 eV (23% of their mean size), and by 56% in the changes between them, which missed our mark. The first figure is 25% in RPBE, 25% in BEEF-vdW and 30% in r²SCAN+rVV10. Those on a lattice site were off by 0.70 eV (50%) and 0.75 eV (79%), against measurements that we had marked beforehand as weak.", "For the barriers against measured ones, most of which are of diffusion in the bulk and were set beside the inner hop's, in 15 cases (C, H, N and O), rev-vdW-DF2 was off by a mean 0.24 eV (18% of their mean size), and by 34% in the changes between them, which missed our mark. The first figure is 17% in RPBE, 19% in BEEF-vdW and 19% in r²SCAN+rVV10.", "In random samples, the differences between a case's states and tops moved by a mean 0.01 eV (1% of their mean size) and at most 0.10 eV, in 174 cases, with two more k-points each way in rev-vdW-DF2. Lone atoms' formation energies then moved by a mean 0.01 eV (1% of their mean size) and at most 0.14 eV, in 171 cases. The Bader charges' grid wasn't tested.", "Our DFT code, a second code with its own datasets, differed on the energies between states and tops by a mean 0.02 eV (1% of their mean size) and at most 0.14 eV, in 122 cases, and in r²SCAN+rVV10 by a mean 0.02 eV (1% of their mean size) and at most 0.15 eV, in 122 cases. It didn't repeat the formation energies.", "On lattice sites, a larger slab moved those differences in rev-vdW-DF2 by a mean 0.11 eV (13% of their mean size) and at most 0.53 eV, in 18 cases, and the formation energies by a mean 0.09 eV (5% of their mean size) and at most 0.59 eV, in 20 cases.", "Between the atoms, a larger slab moved those differences in rev-vdW-DF2 by a mean 0.08 eV (4% of their mean size) and at most 0.37 eV, in 9 cases, and the formation energies by a mean 0.05 eV (4% of their mean size) and at most 0.20 eV, in 9 cases.", "With three times the starts, on the same potential, 1 of 119 states and 1 of 15 tops were new or over 0.05 eV lower."], "states": {"on the face": {"formation_energy_eV": {"from": "CH4 less 2 H2, in the gas", "rev-vdW-DF2": 0.77, "RPBE": 1.17, "BEEF-vdW": 1.11, "r²SCAN+rVV10": 0.84, "range": "0.40 eV, 41% of their mean size", "signs": "agree"}, "in_rev-vdW-DF2": {"depth_Å": -0.53, "height_over_the_clean_face's_outermost_atoms_Å": 0.12, "nearest_neighbours_Å": {"Pd": [2.0, 2.0, 2.0, 2.0, 2.02]}, "bader_charge_e": -0.3, "largest_move_of_a_film_atom_Å": 0.13, "strain_energy_of_the_film_without_its_guests_on_the_structures_mesh_eV": 0.16, "wavenumbers_cm-1": "393 531 533", "it_and_its_neighbours_Å": "C 0.00 0.00 0.12; Pd -2.00 0.00 0.12; Pd 2.00 0.00 0.12; Pd 0.00 -2.00 0.12; Pd 0.00 2.00 0.12; Pd 0.00 0.00 -1.90"}}, "shallow": {"formation_energy_eV": {"from": "CH4 less 2 H2, in the gas", "rev-vdW-DF2": 1.34, "RPBE": 1.63, "BEEF-vdW": 1.45, "r²SCAN+rVV10": 1.42, "range": "0.29 eV, 20% of their mean size", "signs": "agree"}, "energy_over_that_on_the_face_eV": {"rev-vdW-DF2": 0.57, "RPBE": 0.47, "BEEF-vdW": 0.34, "r²SCAN+rVV10": 0.58, "range": "0.24 eV, 49% of their mean size", "signs": "agree"}, "in_rev-vdW-DF2": {"depth_Å": 1.83, "height_over_the_clean_face's_outermost_atoms_Å": -1.8, "nearest_neighbours_Å": {"Pd": [2.0, 2.01, 2.01, 2.01, 2.01, 2.07]}, "bader_charge_e": -0.28, "largest_move_of_a_film_atom_Å": 0.2, "strain_energy_of_the_film_without_its_guests_on_the_structures_mesh_eV": 0.27, "wavenumbers_cm-1": "467 531 532", "it_and_its_neighbours_Å": "C 0.00 0.00 -1.80; Pd 0.00 0.00 0.20; Pd 0.00 -2.01 -1.85; Pd 0.00 2.01 -1.85; Pd 2.01 0.00 -1.84; Pd -2.01 0.00 -1.85; Pd 0.00 0.00 -3.87"}}, "deep": {"formation_energy_eV": {"from": "CH4 less 2 H2, in the gas", "rev-vdW-DF2": 1.48, "RPBE": 1.78, "BEEF-vdW": 1.61, "r²SCAN+rVV10": 1.6, "range": "0.30 eV, 19% of their mean size", "signs": "agree"}, "energy_over_that_on_the_face_eV": {"rev-vdW-DF2": 0.72, "RPBE": 0.61, "BEEF-vdW": 0.49, "r²SCAN+rVV10": 0.76, "range": "0.27 eV, 42% of their mean size", "signs": "agree"}, "in_rev-vdW-DF2": {"depth_Å": 3.42, "height_over_the_clean_face's_outermost_atoms_Å": -3.81, "nearest_neighbours_Å": {"Pd": [2.02, 2.02, 2.02, 2.02, 2.02, 2.03]}, "bader_charge_e": -0.3, "largest_move_of_a_film_atom_Å": 0.14, "strain_energy_of_the_film_without_its_guests_on_the_structures_mesh_eV": 0.24, "wavenumbers_cm-1": "496 506 509", "it_and_its_neighbours_Å": "C 0.00 0.00 -3.81; Pd 2.02 0.00 -3.82; Pd 0.00 -2.02 -3.82; Pd -2.02 0.00 -3.82; Pd 0.00 2.02 -3.82; Pd 0.00 0.00 -1.79; Pd 0.00 0.00 -5.84"}}}, "barriers": {"rates": "By transition-state theory for one atom, at kT/h over the highest in free energy of the top and the two states, with no tunnelling or count of equivalent paths. Only that atom vibrates, harmonically and as in rev-vdW-DF2, with modes under 50 cm⁻¹ raised to that. At a top it has the two modes across its own motion.", "°C": [200, 300, 400], "from the face to the shallow state": {"route": "PET-MAD's route has 2 saddles, of which DFT tried the highest 2.", "inward": {"barrier_eV": {"rev-vdW-DF2": 1.39, "RPBE": 1.3, "BEEF-vdW": 1.17, "r²SCAN+rVV10": 1.43, "range": "0.26 eV, 20% of their mean size"}, "rev-vdW-DF2_zero_point_change_to_the_top_eV": -0.01, "rev-vdW-DF2_prefactor_at_300_°C_per_s": "6.7e+12", "log10_rate_constant_per_s": {"rev-vdW-DF2": [-1.9, 0.7, 2.5], "RPBE": [-0.9, 1.5, 3.2], "BEEF-vdW": [0.5, 2.6, 4.2], "r²SCAN+rVV10": [-2.3, 0.4, 2.2], "range": [2.8, 2.2, 2.0]}}, "outward": {"barrier_eV": {"rev-vdW-DF2": 0.82, "RPBE": 0.84, "BEEF-vdW": 0.84, "r²SCAN+rVV10": 0.85, "range": "0.03 eV, 4% of their mean size"}, "rev-vdW-DF2_zero_point_change_to_the_top_eV": -0.02, "rev-vdW-DF2_prefactor_at_300_°C_per_s": "7.4e+12", "log10_rate_constant_per_s": {"rev-vdW-DF2": [4.3, 5.8, 6.9], "RPBE": [4.1, 5.7, 6.8], "BEEF-vdW": [4.1, 5.7, 6.8], "r²SCAN+rVV10": [3.9, 5.5, 6.6], "range": [0.4, 0.3, 0.3]}}, "top_in_rev-vdW-DF2": {"depth_Å": 1.05, "height_over_the_clean_face's_outermost_atoms_Å": -0.99, "nearest_neighbours_Å": {"Pd": [1.87, 1.92, 1.95, 2.25, 2.29]}, "bader_charge_e": -0.23, "largest_move_of_a_film_atom_Å": 0.76, "strain_energy_of_the_film_without_its_guests_on_the_structures_mesh_eV": 0.83, "wavenumbers_cm-1": "494 747", "it_and_its_neighbours_Å": "C 0.00 0.00 -0.99; Pd -0.73 0.48 0.67; Pd 1.62 0.34 -1.97; Pd -0.49 -1.64 -1.93; Pd 1.35 -1.47 0.05; Pd -0.43 2.11 -1.78"}, "minima_on_its_two_sides_in_rev-vdW-DF2": {"outer": {"is": "shallow", "depth_Å": 0.57, "eV_against_the_top_on_the_structures_mesh": -0.49}, "inner": {"is": "shallow", "depth_Å": 1.83, "eV_against_the_top_on_the_structures_mesh": -0.8}}}, "from the shallow state to the deep state": {"route": "PET-MAD's route has 2 saddles, of which DFT tried the highest 2.", "inward": {"barrier_eV": {"rev-vdW-DF2": 1.29, "RPBE": 1.2, "BEEF-vdW": 1.18, "r²SCAN+rVV10": 1.32, "range": "0.14 eV, 11% of their mean size"}, "rev-vdW-DF2_zero_point_change_to_the_top_eV": -0.01, "rev-vdW-DF2_prefactor_at_300_°C_per_s": "6.6e+12", "log10_rate_constant_per_s": {"rev-vdW-DF2": [-0.9, 1.5, 3.2], "RPBE": [0.1, 2.3, 3.9], "BEEF-vdW": [0.3, 2.5, 4.1], "r²SCAN+rVV10": [-1.1, 1.3, 3.0], "range": [1.4, 1.2, 1.1]}}, "outward": {"barrier_eV": {"rev-vdW-DF2": 1.15, "RPBE": 1.06, "BEEF-vdW": 1.03, "r²SCAN+rVV10": 1.14, "range": "0.12 eV, 11% of their mean size"}, "rev-vdW-DF2_zero_point_change_to_the_top_eV": -0.01, "rev-vdW-DF2_prefactor_at_300_°C_per_s": "6.6e+12", "log10_rate_constant_per_s": {"rev-vdW-DF2": [0.7, 2.8, 4.3], "RPBE": [1.6, 3.6, 5.0], "BEEF-vdW": [2.0, 3.9, 5.2], "r²SCAN+rVV10": [0.8, 2.9, 4.4], "range": [1.3, 1.1, 0.9]}}, "top_in_rev-vdW-DF2": {"depth_Å": 2.3, "height_over_the_clean_face's_outermost_atoms_Å": -2.44, "nearest_neighbours_Å": {"Pd": [1.86, 1.88, 1.88, 2.3]}, "bader_charge_e": -0.22, "largest_move_of_a_film_atom_Å": 0.37, "strain_energy_of_the_film_without_its_guests_on_the_structures_mesh_eV": 0.85, "wavenumbers_cm-1": "635 742", "it_and_its_neighbours_Å": "C 0.00 0.00 -2.44; Pd -0.66 0.64 -4.06; Pd 1.63 0.53 -1.66; Pd -0.55 -1.63 -1.67; Pd 1.34 -1.35 -3.73"}, "minima_on_its_two_sides_in_rev-vdW-DF2": {"outer": {"is": "shallow", "depth_Å": 1.83, "eV_against_the_top_on_the_structures_mesh": -1.27}, "inner": {"is": "deep", "depth_Å": 2.59, "eV_against_the_top_on_the_structures_mesh": -0.45}}}}, "run_times": ["rev-vdW-DF2 single points on a crystal at several volumes in VASP (1 atoms): 374 s on 16 vCPUs (AMD EPYC).", "RPBE single points on a crystal at several volumes in VASP (1 atoms): 25 s on 16 vCPUs (AMD EPYC).", "BEEF-vdW single points on a crystal at several volumes in VASP (1 atoms): 225 s on 16 vCPUs (Intel Xeon).", "r²SCAN+rVV10 single points on a crystal at several volumes in VASP (1 atoms): 84 s on 16 vCPUs (AMD EPYC).", "a search with the learned potential PET-MAD, 6 runs (48 to 49 atoms): 3 to 727 s each on 16 vCPUs (AMD EPYC, Intel Xeon).", "rev-vdW-DF2 relaxation of a slab in VASP, with the learned potential PET-MAD choosing the steps, 7 runs (48 to 49 atoms): 325 to 589 s each on 16 vCPUs (AMD EPYC).", "rev-vdW-DF2 single point on a slab in VASP, with Bader's charges by critic2, 6 runs (48 to 49 atoms): 418 to 1,003 s each on 16 vCPUs (AMD EPYC, Intel Xeon).", "RPBE, BEEF-vdW and r²SCAN+rVV10 single points on a slab in VASP, 6 runs (48 to 49 atoms): 1,905 to 4,697 s each on 16 vCPUs (AMD EPYC, Intel Xeon).", "rev-vdW-DF2 test for spin in VASP (48 atoms): 1,107 s on 16 vCPUs (AMD EPYC).", "rev-vdW-DF2 test for spin, force constants of a guest, and single point without it in VASP, 5 runs (49 atoms): 1,728 to 3,647 s each on 16 vCPUs (AMD EPYC, Intel Xeon).", "rev-vdW-DF2 search for a saddle in VASP, with the learned potential PET-MAD choosing the steps, 4 runs (49 atoms): 714 to 1,117 s each on 16 vCPUs (AMD EPYC, Intel Xeon).", "rev-vdW-DF2 relaxations from a saddle's two sides in VASP, with the learned potential PET-MAD choosing the steps, 2 runs (49 atoms): 1,654 to 2,232 s each on 16 vCPUs (AMD EPYC).", "rev-vdW-DF2 relaxation of a molecule, and its single points in four functionals, in VASP, 2 runs (2 to 5 atoms): 132 to 153 s each on 16 vCPUs (AMD EPYC)."]}